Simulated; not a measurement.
{"formula": "Y3Pd5Ag", "space_group": "P6_3/mcm", "property": "relaxed structure and formation energy", "method": {"name": "r²SCAN", "program": "dft", "known_error": "On alloys and other crystals with few anions or none in our tests, it missed measured formation enthalpies by 0.05 eV per atom and volumes by 1.5% on average. Its competing phases and elements may have used any of our builds. Put on one zero, their energies agreed within 0.13 meV per atom in nine of ten, but about one magnetic run in fifty ended in another state."}, "notes": ["A learned potential took the relaxation's first steps, and DFT finished it. No distortion of lower symmetry was looked for, except any that an order of spins or orbitals brings, so the crystal may be unstable against one.", "The hull is built from a list of measured and predicted phases of these elements, in the same method. Most of those were relaxed by a learned potential and then loosely by DFT, which in a few left the potential's cell as it was.", "In our tests the cohesive energies of 22 transition metals missed by 0.4 eV per atom on average, and a compound carries its elements' errors in proportion.", "The states at the Fermi level are averaged over about 0.1 eV.", "A label such as Pd1 counts that element's sites, in the structure's order.", "The formation energy is relative to hcp Y (ferromagnetic in r²SCAN, unlike the real metal; the moments lower that metal by about 40 meV per Y atom), fcc Pd (ferromagnetic in r²SCAN, unlike the real metal; the moments lower that metal by about 10 meV per Pd atom) and fcc Ag.", "Our list of phases has no other structure of this formula, so none was compared."], "structure": {"cell": {"a": 8.407, "c": 5.689}, "sites": [["Y", "6g", 0.358, 0, 0.25], ["Pd", "4d", "1/3", "2/3", 0], ["Pd", "6g", 0.6908, 0, 0.25], ["Ag", "2b", 0, 0, 0]], "relaxed_in": "r²SCAN", "before_relaxation": {"source": "a calculated one from the Alexandria database", "space_group": "P6_3/mcm", "cell": {"a": 8.471, "c": 5.74}, "sites": [["Y", "6g", 0.3573, 0, 0.25], ["Pd", "4d", "1/3", "2/3", 0], ["Pd", "6g", 0.6896, 0, 0.25], ["Ag", "2b", 0, 0, 0]]}}, "values": {"formation_energy_eV_per_atom": -0.78, "energy_above_hull_meV_per_atom": 57, "cohesive_energy_eV_per_atom": 4.75, "band_gap_eV": 0.0, "states_at_fermi_level_per_eV_per_atom": 0.43, "unenhanced_sommerfeld_coefficient_mJ_per_K2_per_mol_of_atoms": 1.02, "density_g_per_cm3": 8.65, "volume_Å3_per_atom": 19.35, "magnetic_order": "none", "dimensions_of_bonding": 3, "is_polar": false, "nearest_neighbours_Å": {"Y–Pd": 2.8, "Ag–Ag": 2.84, "Pd–Pd": 2.84}, "neighbours": {"Y": "9 Pd at 2.80 to 3.06 Å and 2 Ag at 3.33 Å", "Pd1": "8 Pd (2 at 2.84 and 6 at 3.24 Å) and 6 Y at 3.06 Å", "Pd2": "5 Y (1 at 2.80, 2 at 2.83 and 2 at 2.87 Å), 2 Ag at 2.96 Å and 4 Pd at 3.24 Å", "Ag": "2 Ag at 2.84 Å, 6 Pd at 2.96 Å and 6 Y at 3.33 Å"}, "shortest_distances_of_other_pairs_Å": {"Y–Y": 3.71}, "lowest_mixture_of_other_formulas": [{"formula": "Y2Pd5Ag", "space_group": "Pbam", "share_of_atoms": 0.444, "formation_energy_eV_per_atom": -0.826, "structure_is_by_analogy": true}, {"formula": "Y3Pd4", "space_group": "R-3", "share_of_atoms": 0.389, "formation_energy_eV_per_atom": -0.933, "structure_is_from": "the Materials Project"}, {"formula": "YPdAg", "space_group": "Cmcm", "share_of_atoms": 0.167, "formation_energy_eV_per_atom": -0.641, "structure_is_from": "Alexandria"}], "energy_above_that_mixture_meV_per_atom": 57}, "notes_on_the_results": {"notes": ["No lower state came from starting with parallel spins."]}, "run_times": {"relaxation_and_ground_state": ["The learned potential PET-MAD, first guess at the structure, which DFT may not use (18 atoms): 17 s on 4 vCPUs (AMD EPYC).", "r²SCAN single point, 3 runs (18 atoms): from 31 s (36 k-points, spin-polarised) to 76 s (324 k-points) on 4 vCPUs (Intel Xeon), summing to 2.4 min.", "r²SCAN single point, 2 runs (18 atoms, 150 k-points, spin-polarised, light settings): 10 to 29 s each on 16 vCPUs.", "r²SCAN relaxation (18 atoms, 175 k-points, 6 steps): 14 s on 16 vCPUs (Intel Xeon).", "r²SCAN single point with band energies (18 atoms, 175 k-points, bands at 78 k-points): 25 s on 16 vCPUs (Intel Xeon).", "Together these used 32 vCPU-minutes."]}}